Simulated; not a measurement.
{"formula": "CaYGa3", "space_group": "Cmcm", "property": "electric field gradients and quadrupole couplings", "method": {"name": "r²SCAN", "program": "dft", "known_error": "In our tests on 74 crystals, 83 quadrupole couplings of various elements lay typically 10% from the measured ones, and within 25% four times in five, though small ones can be far off."}, "notes": ["The gradients are for atoms at rest. Vzz is the tensor's principal value of largest size. A coupling is the size of eQVzz/h, for the isotope's tabulated quadrupole moment Q (Stone, IAEA, INDC(NDS)-0833, 2021). A site's number counts its element's sites in the structure's order."], "caution": "Some of these results are doubtful; see the notes after them.", "structure": {"cell": {"a": 4.381, "b": 25.484, "c": 4.166}, "sites": [["Ca", "4c", 0, 0.0733, 0.25], ["Y", "4c", 0, 0.7976, 0.25], ["Ga", "4c", 0, 0.3798, 0.25], ["Ga", "4c", 0, 0.4757, 0.25], ["Ga", "4c", 0, 0.6771, 0.25]], "relaxed_in": "r²SCAN", "starting_structure": "a calculated one from the Alexandria database"}, "values": {"sites": {"Ca": {"Vzz_1e21_V_per_m2": 0.41, "asymmetry": 0.43, "isotope": "43Ca", "quadrupole_coupling_size_MHz": 0.4, "highest_NQR_line_MHz": 0.084}, "Y": {"Vzz_1e21_V_per_m2": 1.56, "asymmetry": 0.16}, "Ga1": {"Vzz_1e21_V_per_m2": 2.56, "asymmetry": 0.91, "Vzz_axis": "along c", "isotope": "69Ga", "quadrupole_coupling_size_MHz": 10.6, "highest_NQR_line_MHz": 5.99}, "Ga2": {"Vzz_1e21_V_per_m2": 6.49, "asymmetry": 0.26, "Vzz_axis": "along a", "isotope": "69Ga", "quadrupole_coupling_size_MHz": 26.8, "highest_NQR_line_MHz": 13.6}, "Ga3": {"Vzz_1e21_V_per_m2": -0.9, "asymmetry": 0.55, "Vzz_axis": "along a", "isotope": "69Ga", "quadrupole_coupling_size_MHz": 3.72, "highest_NQR_line_MHz": 1.95}}}, "ground_state": {"method": "r²SCAN", "program": "dft", "energy_above_hull_meV_per_atom": 44, "magnetic_order": "none"}, "notes_on_the_results": {"notes": ["By Löwdin's projections, Ga1's p orbital along the axis of Vzz holds 0.74 electrons, and the two across it 0.86 each on average; Ga2's p orbital along the axis of Vzz holds 0.82 electrons, and the two across it 0.81 each on average; Ga3's p orbital along the axis of Vzz holds 0.94 electrons, and the two across it 0.84 each on average. These counts move charge from anions to cations, so they compare only between sites with like neighbours, and to about 0.03 electron. In our tests an imbalance of under 0.2 electron followed the gradient poorly.", "At Ca and Y, a coarser mesh of k-points may change the gradient by up to a quarter, or by 0.04 × 10²¹ V/m² where it is small.", "Where the asymmetry is near 1, Vzz's sign and axis say little.", "The remaining notes are on the crystal's structure and ground state.", "Another structure of this formula, one from Alexandria in space group Cmcm too but with its atoms arranged differently, lies 42 meV per atom below the crystal."]}, "run_times": {"this_property": ["r²SCAN single point with electric field gradients, 2 runs (10 atoms): 12 s (810 k-points) and 14 s (1,760 k-points) on 16 vCPUs (AMD EPYC).", "r²SCAN single point (10 atoms, 384 k-points): 39 s on 4 vCPUs (Intel Xeon).", "Together these used 9.5 vCPU-minutes."]}}